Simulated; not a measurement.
{"series": "Mo adatoms at steps of Ir", "what_changes": "the step", "about": "These values are gathered from the members' own records, and the series may have further members that aren't given here. A pair of members is compared in the methods that have both. The methods disagree on it if two put it in opposite orders, each by more than any stated margin, and it's otherwise too close to tell if one is within that margin. Signs are counted likewise. A percentage is null where the mean size is within the margin. Agreement between methods doesn't show that they're right.", "quantities": [{"quantity": "barrier for hopping along the step's foot, in eV", "methods_and_checks": ["Plane-wave PAW in the DFT code. Sites and paths were searched on a learned potential that was corrected to each member's first method, and were converged in every semilocal one, while any hybrid's values are single points. The steps lie only four to six rows apart, and wider terraces weren't tried. That, the slab's thinness and its k-mesh can each move a small value by a large part of itself. A barrier for hopping is the highest saddle on the lowest route that was found from the adatom's lowest site to a copy of it, less that site's energy. Against 5 measured barriers along steps, r²SCAN+rVV10's median error is 35% (0.27 eV), and against 10 measured Ehrlich–Schwoebel barriers it is 0.15 eV (120% of their mean size), with 0.68 eV the worst. PBEsol's are 39% and 136%, and RPBE's 30% and 98%. Always guessing the median measured value would err by 18% and 0.05 eV (44%), so both miss our marks. It was noticed afterwards that one measured descent probably counts from a trap at the step's brink. Counted so, r²SCAN+rVV10's median error falls to 0.10 eV (85%), which still misses. Real steps have kinks, at which descent can be easier."], "members": [{"member": "a B step (with a triangular microfacet) of Ir(111)", "note": "Its own record lists a doubt, and the adatom is only metastable on the surface.", "r²SCAN+rVV10": 0.804, "PBEsol": 0.852, "RPBE": 0.743}, {"member": "a close-packed step of Ir(100)", "r²SCAN+rVV10": 1.146, "PBEsol": 1.175, "RPBE": 1.109}, {"member": "an A step (with a square microfacet) of Ir(111)", "r²SCAN+rVV10": 1.258, "PBEsol": 1.248, "RPBE": 1.179}], "agreement": {"margin": 0.02, "all methods": {"on_each_member's_sign": {"agree": 3, "disagree": 0}, "on_each_pair's_order": {"agree": 3, "disagree": 0}}, "PBEsol against r²SCAN+rVV10": {"on_each_member's_sign": {"agree": 3, "disagree": 0}, "on_each_pair's_order": {"agree": 3, "disagree": 0}, "mean_difference": 0.0223, "mean_absolute_difference_as_percent_of_the_mean_size": 2.7, "mean_absolute_difference_in_changes_between_members_as_percent_of_their_mean_size": 12.8}, "RPBE against r²SCAN+rVV10": {"on_each_member's_sign": {"agree": 3, "disagree": 0}, "on_each_pair's_order": {"agree": 3, "disagree": 0}, "mean_difference": -0.059, "mean_absolute_difference_as_percent_of_the_mean_size": 5.5, "mean_absolute_difference_in_changes_between_members_as_percent_of_their_mean_size": 9.3}}}, {"quantity": "Ehrlich–Schwoebel barrier, by a hop, in eV", "methods_and_checks": ["Plane-wave PAW in the DFT code. Sites and paths were searched on a learned potential that was corrected to each member's first method, and were converged in every semilocal one, while any hybrid's values are single points. The steps lie only four to six rows apart, and wider terraces weren't tried. That, the slab's thinness and its k-mesh can each move a small value by a large part of itself. An Ehrlich–Schwoebel barrier is the descent's saddle less that of the terrace's hop. Against 5 measured barriers along steps, r²SCAN+rVV10's median error is 35% (0.27 eV), and against 10 measured Ehrlich–Schwoebel barriers it is 0.15 eV (120% of their mean size), with 0.68 eV the worst. PBEsol's are 39% and 136%, and RPBE's 30% and 98%. Always guessing the median measured value would err by 18% and 0.05 eV (44%), so both miss our marks. It was noticed afterwards that one measured descent probably counts from a trap at the step's brink. Counted so, r²SCAN+rVV10's median error falls to 0.10 eV (85%), which still misses. Real steps have kinks, at which descent can be easier."], "members": [{"member": "a B step (with a triangular microfacet) of Ir(111)", "note": "Its own record lists a doubt, and the adatom is only metastable on the surface.", "r²SCAN+rVV10": 0.17, "PBEsol": 0.219, "RPBE": 0.134}, {"member": "a close-packed step of Ir(100)", "r²SCAN+rVV10": 0.693, "PBEsol": 0.795, "RPBE": 0.612}, {"member": "an A step (with a square microfacet) of Ir(111)", "r²SCAN+rVV10": 0.195, "PBEsol": 0.32, "RPBE": 0.207}], "agreement": {"margin": 0.02, "all methods": {"on_each_member's_sign": {"agree": 3, "disagree": 0}, "on_each_pair's_order": {"agree": 3, "disagree": 0}}, "PBEsol against r²SCAN+rVV10": {"on_each_member's_sign": {"agree": 3, "disagree": 0}, "on_each_pair's_order": {"agree": 3, "disagree": 0}, "mean_difference": 0.092, "mean_absolute_difference_as_percent_of_the_mean_size": 26.1, "mean_absolute_difference_in_changes_between_members_as_percent_of_their_mean_size": 14.5}, "RPBE against r²SCAN+rVV10": {"on_each_member's_sign": {"agree": 3, "disagree": 0}, "on_each_pair's_order": {"agree": 3, "disagree": 0}, "mean_difference": -0.035, "mean_absolute_difference_as_percent_of_the_mean_size": 12.2, "mean_absolute_difference_in_changes_between_members_as_percent_of_their_mean_size": 17.8}}}, {"quantity": "Ehrlich–Schwoebel barrier, by exchange, in eV", "methods_and_checks": ["Plane-wave PAW in the DFT code. Sites and paths were searched on a learned potential that was corrected to each member's first method, and were converged in every semilocal one, while any hybrid's values are single points. The steps lie only four to six rows apart, and wider terraces weren't tried. That, the slab's thinness and its k-mesh can each move a small value by a large part of itself. An Ehrlich–Schwoebel barrier is the descent's saddle less that of the terrace's hop. Against 5 measured barriers along steps, r²SCAN+rVV10's median error is 35% (0.27 eV), and against 10 measured Ehrlich–Schwoebel barriers it is 0.15 eV (120% of their mean size), with 0.68 eV the worst. PBEsol's are 39% and 136%, and RPBE's 30% and 98%. Always guessing the median measured value would err by 18% and 0.05 eV (44%), so both miss our marks. It was noticed afterwards that one measured descent probably counts from a trap at the step's brink. Counted so, r²SCAN+rVV10's median error falls to 0.10 eV (85%), which still misses. Real steps have kinks, at which descent can be easier."], "members": [{"member": "a B step (with a triangular microfacet) of Ir(111)", "note": "Its own record lists a doubt, and the adatom is only metastable on the surface.", "r²SCAN+rVV10": -0.094, "PBEsol": -0.083, "RPBE": -0.05}, {"member": "a close-packed step of Ir(100)", "r²SCAN+rVV10": 0.035, "PBEsol": 0.051, "RPBE": -0.03}, {"member": "an A step (with a square microfacet) of Ir(111)", "r²SCAN+rVV10": -0.101, "PBEsol": -0.083, "RPBE": -0.115}], "agreement": {"margin": 0.02, "all methods": {"on_each_member's_sign": {"agree": 2, "disagree": 1}, "on_each_pair's_order": {"agree": 1, "disagree": 0, "too_close_to_tell": 2}}, "PBEsol against r²SCAN+rVV10": {"on_each_member's_sign": {"agree": 3, "disagree": 0}, "on_each_pair's_order": {"agree": 2, "disagree": 0, "too_close_to_tell": 1}, "mean_difference": 0.015, "mean_absolute_difference_as_percent_of_the_mean_size": 19.6, "mean_absolute_difference_in_changes_between_members_as_percent_of_their_mean_size": 5.1}, "RPBE against r²SCAN+rVV10": {"on_each_member's_sign": {"agree": 2, "disagree": 1}, "on_each_pair's_order": {"agree": 1, "disagree": 0, "too_close_to_tell": 2}, "mean_difference": -0.0117, "mean_absolute_difference_as_percent_of_the_mean_size": 53.5, "mean_absolute_difference_in_changes_between_members_as_percent_of_their_mean_size": 80.1}}}, {"quantity": "energy at the step's foot, from the terrace, in eV", "methods_and_checks": ["Plane-wave PAW in the DFT code. Sites and paths were searched on a learned potential that was corrected to each member's first method, and were converged in every semilocal one, while any hybrid's values are single points. The steps lie only four to six rows apart, and wider terraces weren't tried. That, the slab's thinness and its k-mesh can each move a small value by a large part of itself. It is negative where the step's foot binds the adatom more strongly than the terrace does. It wasn't checked against measurements."], "members": [{"member": "a B step (with a triangular microfacet) of Ir(111)", "note": "Its own record lists a doubt, and the adatom is only metastable on the surface.", "r²SCAN+rVV10": -0.982, "PBEsol": -1.002, "RPBE": -0.724}, {"member": "a close-packed step of Ir(100)", "r²SCAN+rVV10": -0.27, "PBEsol": -0.319, "RPBE": -0.191}, {"member": "an A step (with a square microfacet) of Ir(111)", "r²SCAN+rVV10": -1.575, "PBEsol": -1.569, "RPBE": -1.31}], "agreement": {"margin": 0.02, "all methods": {"on_each_member's_sign": {"agree": 3, "disagree": 0}, "on_each_pair's_order": {"agree": 3, "disagree": 0}}, "PBEsol against r²SCAN+rVV10": {"on_each_member's_sign": {"agree": 3, "disagree": 0}, "on_each_pair's_order": {"agree": 3, "disagree": 0}, "mean_difference": -0.021, "mean_absolute_difference_as_percent_of_the_mean_size": 2.7, "mean_absolute_difference_in_changes_between_members_as_percent_of_their_mean_size": 4.2}, "RPBE against r²SCAN+rVV10": {"on_each_member's_sign": {"agree": 3, "disagree": 0}, "on_each_pair's_order": {"agree": 3, "disagree": 0}, "mean_difference": 0.201, "mean_absolute_difference_as_percent_of_the_mean_size": 21.3, "mean_absolute_difference_in_changes_between_members_as_percent_of_their_mean_size": 14.3}}}, {"quantity": "adsorption energy at the step's foot, in eV", "methods_and_checks": ["Plane-wave PAW in the DFT code. Sites and paths were searched on a learned potential that was corrected to each member's first method, and were converged in every semilocal one, while any hybrid's values are single points. The steps lie only four to six rows apart, and wider terraces weren't tried. That, the slab's thinness and its k-mesh can each move a small value by a large part of itself. An adsorption energy is from the clean slab and the free atom, and is negative where the atom binds. Against 26 measured adsorption energies of metal atoms, nearly all on metals, r²SCAN+rVV10's median error is 26% (0.53 eV; always guessing the measured median gives 15%), and it binds too strongly in 21. That misses our mark of 10%."], "members": [{"member": "a B step (with a triangular microfacet) of Ir(111)", "note": "Its own record lists a doubt, and the adatom is only metastable on the surface.", "r²SCAN+rVV10": -5.899, "PBEsol": -6.939, "RPBE": -5.421}, {"member": "a close-packed step of Ir(100)", "r²SCAN+rVV10": -6.489, "PBEsol": -7.485, "RPBE": -5.982}, {"member": "an A step (with a square microfacet) of Ir(111)", "r²SCAN+rVV10": -6.512, "PBEsol": -7.492, "RPBE": -6.001}], "agreement": {"margin": 0.02, "all methods": {"on_each_member's_sign": {"agree": 3, "disagree": 0}, "on_each_pair's_order": {"agree": 2, "disagree": 0, "too_close_to_tell": 1}}, "PBEsol against r²SCAN+rVV10": {"on_each_member's_sign": {"agree": 3, "disagree": 0}, "on_each_pair's_order": {"agree": 2, "disagree": 0, "too_close_to_tell": 1}, "mean_difference": -1.01, "mean_absolute_difference_as_percent_of_the_mean_size": 16.0, "mean_absolute_difference_in_changes_between_members_as_percent_of_their_mean_size": 9.8}, "RPBE against r²SCAN+rVV10": {"on_each_member's_sign": {"agree": 3, "disagree": 0}, "on_each_pair's_order": {"agree": 2, "disagree": 0, "too_close_to_tell": 1}, "mean_difference": 0.499, "mean_absolute_difference_as_percent_of_the_mean_size": 7.9, "mean_absolute_difference_in_changes_between_members_as_percent_of_their_mean_size": 5.4}}}]}